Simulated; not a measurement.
{"formula": "ScFe6P4", "space_group": "P-6m2", "property": "relaxed structure and formation energy", "method": {"name": "r²SCAN", "program": "dft", "known_error": "On magnetic metals in our tests, it missed measured formation enthalpies by 0.08 eV per atom and volumes by 2% on average. Its competing phases and elements may have used any of our builds. Put on one zero, their energies agreed within 0.13 meV per atom in nine of ten, but about one magnetic run in fifty ended in another state."}, "notes": ["A learned potential took the relaxation's first steps, and DFT finished it. No distortion of lower symmetry was looked for, except any that an order of spins or orbitals brings, so the crystal may be unstable against one.", "The hull is built from a list of measured and predicted phases of these elements, in the same method. Most of those were relaxed by a learned potential and then loosely by DFT, which in a few left the potential's cell as it was.", "In our tests the cohesive energies of 22 transition metals missed by 0.4 eV per atom on average, and a compound carries its elements' errors in proportion.", "The states at the Fermi level are averaged over about 0.1 eV.", "A label such as Fe1 counts that element's sites, in the structure's order.", "Our list of phases has no other structure of this formula, so none was compared.", "r²SCAN puts the magnetic metals Cr, Fe and Co too low in energy beside many of their compounds, so one that has been made can seem unstable, most of all where that element is among its competing phases. In our tests, the formation energies of CoSb, Co₂P, Zr₂Co, HfCo₂, FeGe, FeSi and Cr₃Si lay about 0.1 to 0.2 eV per atom above measured ones, but those of Pt's alloys with Cr or Fe (CrPt₃, FePt, FePt₃ and Fe₃Pt) lay about as far below.", "r²SCAN can give a metal moments that are too large, or that the real one lacks, and can choose the wrong order."], "caution": "Some of these results are doubtful; see the notes after them.", "values": {"formation_energy_eV_per_atom": -0.547, "energy_above_hull_meV_per_atom": 27, "cohesive_energy_eV_per_atom": 4.69, "band_gap_eV": 0.0, "states_at_fermi_level_per_eV_per_atom": 0.52, "unenhanced_sommerfeld_coefficient_mJ_per_K2_per_mol_of_atoms": 1.21, "density_g_per_cm3": 6.36, "volume_Å3_per_atom": 11.96, "magnetic_order": "antiferromagnetic", "kind_of_order_is_decided_in_this_method": true, "net_moment_μB_per_formula_unit": 0.0, "dimensions_of_bonding": 3, "is_polar": false, "nearest_neighbours_Å": {"Fe–P": 2.19, "Sc–P": 2.7}, "neighbours": {"Sc": "6 P at 2.70 Å, 12 Fe (6 at 2.91 and 6 at 3.32 Å) and 2 Sc at 3.52 Å [ScP₆ trigonal prism]", "Fe1": "5 P (1 at 2.37 and 4 at 2.38 Å), 6 Fe (2 at 2.46 and 4 at 2.72 Å) and 2 Sc at 3.32 Å", "Fe2": "4 P (2 at 2.19 and 2 at 2.30 Å), 6 Fe (2 at 2.56 and 4 at 2.72 Å) and 2 Sc at 2.91 Å [FeP₄ tetrahedron, angles 100 to 112°]", "P1": "9 Fe (6 at 2.30 and 3 at 2.37 Å)", "P2": "6 Fe (2 at 2.19 and 4 at 2.38 Å) and 2 Sc at 2.70 Å"}, "lowest_mixture_of_other_formulas": [{"formula": "Fe3P", "space_group": "I-4", "share_of_atoms": 0.545, "formation_energy_eV_per_atom": -0.264, "structure_is_from": "the Materials Project"}, {"formula": "FeP", "space_group": "Pnma", "share_of_atoms": 0.273, "formation_energy_eV_per_atom": -0.45, "structure_is_from": "the Materials Project"}, {"formula": "ScP", "space_group": "Fm-3m", "share_of_atoms": 0.182, "formation_energy_eV_per_atom": -1.693, "structure_is_from": "the Materials Project"}], "energy_above_that_mixture_meV_per_atom": 27}, "structure": {"cell": {"a": 6.566, "c": 3.525}, "sites": [["Sc", "1a", 0, 0, 0], ["Fe", "3j", 0.5419, 0.4581, 0], ["Fe", "3k", 0.2032, 0.7968, 0.5], ["P", "1c", "1/3", "2/3", 0], ["P", "3k", 0.82, 0.18, 0.5]], "relaxed_in": "r²SCAN", "before_relaxation": {"source": "a calculated one, made by putting other elements into a structure from the Materials Project or the Crystallography Open Database and relaxing it with the learned potential PET-OMat", "space_group": "P-6m2", "cell": {"a": 6.519, "c": 3.446}, "sites": [["Sc", "1a", 0, 0, 0], ["Fe", "3j", 0.5373, 0.4627, 0], ["Fe", "3k", 0.2021, 0.7979, 0.5], ["P", "1c", "1/3", "2/3", 0], ["P", "3k", 0.8132, 0.1868, 0.5]]}}, "notes_on_the_results": {"notes": ["Through its 6 P, Sc shares faces with 2 Sc, edges with 12 Fe, and corners with 12 Fe. Through its 5 P, Fe1 shares edges with 2 Sc and 8 Fe, and corners with 4 Sc and 12 Fe (Fe–P–Fe 120 to 130°). Through its 4 P, Fe2 shares edges with 2 Sc and 6 Fe, and corners with 14 Fe (Fe–P–Fe 100 to 142°).", "The formation energy is relative to hcp Sc (ferromagnetic in r²SCAN, unlike the real metal; the moments lower that metal by about 40 meV per Sc atom), ferromagnetic bcc Fe and black P (measured enthalpies usually start from red P or else from white P, which lies higher).", "The relaxed crystal is itself among the listed phases, one built by analogy with a form of ScRu₆P₄.", "In its magnetic order, a distortion strains the crystal by up to 0.3% and shifts atoms by up to 0.02 Å, which is averaged out in the structure that is given."]}, "run_times": {"relaxation_and_ground_state": ["r²SCAN single point, 8 runs (11 atoms): from 11 s (396 k-points, light settings) to 29 s (432 k-points, spin-polarised, light settings) on 4 vCPUs (AMD EPYC), summing to 3.0 min.", "r²SCAN single point, 21 runs (spin-polarised): from 12 s (11 atoms, 396 k-points, light settings) to 69 s (22 atoms, 512 k-points) on 16 vCPUs (AMD EPYC), summing to 9.8 min.", "r²SCAN relaxation, with its SCF unconverged (11 atoms, 396 k-points, spin-polarised): 1.8 min on 16 vCPUs (AMD EPYC).", "r²SCAN relaxation (11 atoms, 396 k-points, spin-polarised, 6 steps): 4.0 min on 16 vCPUs (AMD EPYC).", "r²SCAN single point (22 atoms, 216 k-points, spin-polarised, light settings): 7.1 min on 16 vCPUs (AMD EPYC).", "r²SCAN relaxation, 8 runs (spin-polarised): from 13 s (11 atoms, 396 k-points, 5 steps) to 82 s (11 atoms, 396 k-points, 11 steps) on 16 vCPUs (AMD EPYC), summing to 5.6 min.", "r²SCAN single point with band energies (22 atoms, 512 k-points, bands at 242 k-points, spin-polarised): 2.7 min on 16 vCPUs (AMD EPYC).", "Together these used 8.5 vCPU-hours."]}}